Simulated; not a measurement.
{"formula": "Na(H2S)(SeH)", "space_group": "C2/m", "property": "Bader charges", "method": {"name": "r²SCAN+rVV10, with Bader's analysis of the density", "program": "our DFT code", "known_error": "In our tests on over 100 crystals, our DFT code's and VASP's mean charges of an element differed by 0.01 e in the median, and by about 0.3 e at most, in perchlorates, where our DFT code's match a calculation with all the electrons."}, "notes": ["Sites are numbered by element in the order of the structure's list, and are given only where an element's atoms differ by 0.05 e or more.", "A Bader charge is not an oxidation state: in a salt it's usually smaller, and in an alloy it also counts how the atoms share the space.", "Our own script averages the atoms' charges, and gives any maximum of the density on a bond between two like atoms of a non-metal or metalloid to those atoms.", "The remaining notes are on the crystal's structure and ground state.", "The gap in r²SCAN+rVV10 is typically 20 to 30% too narrow, by our tests."], "values": {"mean_charges_e": {"Na": 0.85, "H": 0.05, "Se": -0.6, "S": -0.4}, "charges_of_unlike_sites_e": {"H1": -0.11, "H2": 0.13}, "mean_basin_volumes_Å3": {"Na": 10.9, "H": 7.3, "Se": 44.7, "S": 36.7}}, "structure": {"cell": {"a": 10.873, "b": 11.009, "c": 4.944, "beta": 111.56}, "sites": [["Na", "4g", 0, 0.1658, 0], ["H", "4i", 0.245, 0, 0.9173], ["H", "8j", 0.1009, 0.3677, 0.5986], ["Se", "4i", 0.2209, 0, 0.1908], ["S", "4h", 0, 0.2832, 0.5]], "relaxed_in": "r²SCAN+rVV10", "starting_structure": "a calculated one, made by putting other elements into a structure from the Materials Project or the Crystallography Open Database and relaxing it with the learned potential PET-OMat"}, "ground_state": {"method": "r²SCAN+rVV10", "program": "our DFT code", "energy_above_hull_meV_per_atom": 54, "magnetic_order": "none"}, "notes_on_the_results": {"notes": ["The basins leave out 17% of the cell, where the density is under 0.001 electrons per bohr³."]}, "run_times": {"this_property": ["Our DFT code, r²SCAN+rVV10 single point with Bader charges (12 atoms, 144 k-points): 10 s on 16 vCPUs (Intel Xeon)."]}}